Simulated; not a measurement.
{"molecule": "AuMe(CO)", "what": "How carbonyl(methyl)gold ionises, takes up an electron and breaks into ions, in the gas", "formula": "C2H3AuO", "ligands": {"Me": "methyl", "CO": "carbonyl"}, "about": "Each species is calculated as one molecule in vacuum, in its lowest form found. Molecules are chosen to fill series, and some have never been made.", "series": ["The ions of MMe(CO), in the gas", "The ions of AuMeL (L neutral), in the gas", "Ions by the loss of Me from MMe(CO), in the gas", "Ions by the loss of Me from AuMeL (L neutral), in the gas", "Ions by the loss of CO from MMe(CO), in the gas", "Ions by the loss of L from AuMeL (L neutral), in the gas"], "method": {"program": "PySCF 2.15.1, with density fitting. Our own code converges most of its orbitals, by direct minimisation, moves the atoms, and does some of its sums in a faster order.", "structures": "Relaxed in ωB97X-D3(BJ) and def2-TZVP (def2-SVP on C and H past 12 atoms), with core potentials beyond Kr, and with diffuse s and p functions for an anion. Differences of its forces gave the harmonic vibrations. Hirshfeld's charges and spins rest on spherical, spin-restricted Hartree–Fock atoms in their ground configurations, with fractional fillings.", "search": "A neutral's shapes, conformers and spins were searched with the learned potential OrbMol-v2, and then with DFT. Each ion was relaxed in its likely spins, first in def2-SVP, from the neutral's structure, from forms that the potential proposed and, with up to 8 atoms, from stretched and bent ones. It's the lowest form that any start reached, even if its bonds changed. Other isomers weren't searched for, and may lie lower.", "energies": "Differences of single points on those structures, with all electrons and scalar relativity (X2C), in x2c-TZVPPall with diffuse s, p and d functions (on H, x2c-TZVPall with a diffuse s). Each electronic state is the lowest found in ωB97X-D3(BJ), and the other methods start from it. Open shells are unrestricted, and so is a singlet where that was found to lower it. The main method is ωB97M-V, whose VV10 term is added after convergence, and B2GP-PLYP is a double hybrid. Each species has the spin that is lowest in ωB97M-V, unless all three other functionals put another lower. PBE0, and r²SCAN more so, tend to spread a hole or an extra electron too widely, which makes such ions too stable. An anion counts only if it holds its electron, in ωB97M-V and at its own structure, since the energy of one that doesn't depends on the basis.", "CCSD(T)": "On BHandHLYP's determinant of the same state, in x2c-QZVPPall with diffuse s to f functions (on H, x2c-TZVPPall with diffuse s and p). The empty orbitals are cut to the natural ones with fillings over about 10⁻⁴, and MP2 adds the rest. The valence is correlated, with the outer core of groups 1 to 12 and the filled d shell of groups 13 and 14. It isn't extrapolated to a complete basis.", "shared_terms": "Every method's value includes the same spin–orbit shift, from two-component X2C with Boettger's screening, in a split-valence basis, with 30% exact and 70% non-collinear Slater exchange, whose spin part is scaled where a transition metal's spin would otherwise change. In tests that scaling itself lowered a state by up to 0.14 eV (2% of an ionisation energy), and which states had it isn't recorded. The shift can also miss much of a degenerate level's lowering, which matters most in small radicals of heavy metals. Adiabatic values and thresholds are for 0 K, with the same unscaled zero-point energies. Vertical ones have none. An affinity is positive where the anion lies below the neutral.", "neutrals_whose_search_was_refined_in_PBE0-D3(BJ)_in_dft": ["AuMe(CO)", "CH3", "AuMe", "CO"]}, "checks_against_measurements": ["On 24 measured vertical ionisation energies of transition metals' compounds (d⁰ and d¹⁰ halides and oxides, metallocenes and two carbonyls), ωB97M-V is off by a mean of 0.22 eV (2.3%), which passes the limit of 5% that was set beforehand, as do its trends. It had no case like this one, so this counts as unchecked.", "On 23 measured adiabatic ionisation energies of transition metals' compounds (small oxides, carbonyls, Cp compounds and three monofluorides), ωB97M-V is off by a mean of 0.22 eV (2.9%), which passes the limit of 5% that was set beforehand, as do its trends. It had no case like this one, so this counts as unchecked.", "On 36 measured adiabatic electron affinities of transition metals' compounds (mostly oxides and carbonyls, with only two halides), ωB97M-V is off by a mean of 0.20 eV (9.8%), which passes the limit of 12% that was set beforehand, as do its trends. It had no case like this one, so this counts as unchecked.", "On 14 measured vertical detachment energies (two thirds of them of metal halides' closed-shell anions), ωB97M-V is off by a mean of 0.13 eV (2.7%), but that is too few to judge. It gave no value for 1 more. Its mean signed error is -2.0%, and its largest is 0.22 eV. Its differences between related molecules are 17% off, and 5 of the 5 that are clearly not zero have the right sign. The other methods' mean errors are PBE0-D3(BJ) 11.1% on 14, r²SCAN-D4 15.0% on 14, B2GP-PLYP-D3(BJ) 5.4% on 14, CCSD(T) 1.2% on 14.", "On 16 measured thresholds of dissociative ionisation (of halomethanes, three hydrides and three carbonyls), ωB97M-V is off by a mean of 0.25 eV (2.1%), which passes the limit of 3% that was set beforehand, as do its trends. It had no case like this one, so this counts as unchecked.", "Vertical affinities and the other thresholds have no check of their own."], "check_of_the_search": "120 of these molecules, of up to 25 atoms, were drawn at random and calculated again from other starts, with twice the search. Of 63 main-group ones, 59 kept their ionisation energies and adiabatic affinity within 0.05 eV (about 0.5% of an ionisation energy), and in 1 a value changed by over 0.2 eV or only one search found the ion. Of 57 with a transition metal, 54 kept their ionisation energies and adiabatic affinity within 0.05 eV (about 0.5% of an ionisation energy), and in none a value changed by over 0.2 eV or only one search found the ion.", "check_in_a_second_code": "Psi4 1.11 repeated ωB97M-V's single points for 56 small molecules drawn at random, from its own first guess and with no search for the electronic state. Of 99 adiabatic ionisation energies and affinities, 88 agree within 0.02 eV (about 0.2% of an ionisation energy, or 1% of an affinity), and 9 differ by over 0.1 eV. In 8 of those Psi4's total energies are the higher, as they would be if it stopped in a higher state. The median difference is 0.3 meV. ", "ionisation": {"vertical_ionisation_energy": {"eV": {"ωB97M-V": 9.43, "PBE0-D3(BJ)": 9.5, "r²SCAN-D4": 9.6, "B2GP-PLYP-D3(BJ)": 9.62, "CCSD(T)": 9.64}, "agreement": "They agree on its sign, and span 0.21 eV (2% of ωB97M-V's).", "of_which_eV": {"spin–orbit": 0.01}}, "adiabatic_ionisation_energy": {"eV": {"ωB97M-V": 9.13, "PBE0-D3(BJ)": 9.25, "r²SCAN-D4": 9.37, "B2GP-PLYP-D3(BJ)": 9.34, "CCSD(T)": 9.34}, "agreement": "They agree on its sign, and span 0.24 eV (3% of ωB97M-V's).", "of_which_eV": {"zero-point": -0.07, "spin–orbit": 0.04}}, "the_ion's_relaxation_from_the_neutral's_structure_in_ωB97M-V_eV": -0.25, "the_orbital_that_is_emptied_in_ωB97M-V": {"percent_on": {"C 2p": 50, "Au 6s": 31, "Au 5d": 11}, "rms_radius_Å": 1.6, "without_that_electron_it_is_a": "doublet"}}, "attachment": {"adiabatic_electron_affinity": {"eV": {"ωB97M-V": 0.13, "PBE0-D3(BJ)": 0.23, "r²SCAN-D4": 0.25, "B2GP-PLYP-D3(BJ)": 0.06, "CCSD(T)": 0.1}, "agreement": "They agree on its sign, and span 0.19 eV (146% of ωB97M-V's).", "of_which_eV": {"zero-point": 0.08, "spin–orbit": -0.02}}, "anion's_vertical_detachment_energy": {"eV": {"ωB97M-V": 0.83, "PBE0-D3(BJ)": 0.96, "r²SCAN-D4": 0.94, "B2GP-PLYP-D3(BJ)": 0.75, "CCSD(T)": 0.73}, "agreement": "They agree on its sign, and span 0.23 eV (28% of ωB97M-V's).", "of_which_eV": {"spin–orbit": 0.01}}, "the_extra_electron's_orbital_in_the_relaxed_anion_in_ωB97M-V": {"percent_on": {"C 2p": 61, "O 2p": 23, "beyond the free atoms' filled and partly filled shells": 7}, "rms_radius_Å": 2.0, "without_that_electron_it_is_a": "singlet"}, "notes": ["At the neutral's structure, AuMe(CO)⁻ isn't bound in these calculations, so no vertical affinity is given."]}, "breaking": {"a_threshold_is": "The least energy that an electron has to bring, for two parts at rest in their lowest forms. An ion can appear later than that, since no barrier or rate of breaking is calculated, and attachment happens only at the molecule's resonances, which aren't calculated either. A negative threshold means that the step gives out energy. To break a bond into neutrals or an ion pair, an electron usually has to excite the molecule first, which can take several eV more than the energy given. Only the breaks that are listed were calculated, and another, such as one within a ligand or the loss of H2 or HX, may need less.", "breaks": [{"parts": [{"species": "Au(CO)", "name": "carbonylgold", "spins": {"Au(CO)": "doublet", "Au(CO)⁺": "singlet", "Au(CO)⁻": "singlet"}, "in_ωB97M-V_eV": {"adiabatic ionisation energy": 7.33, "adiabatic electron affinity": 1.53}}, {"species": "CH3", "name": "methyl radical", "spins": {"CH3": "doublet", "CH3⁺": "singlet", "CH3⁻": "singlet"}, "in_ωB97M-V_eV": {"adiabatic ionisation energy": 9.74, "adiabatic electron affinity": 0.05}}], "thresholds": [{"bond dissociation energy at 0 K": "AuMe(CO) → Au(CO) + CH3", "eV": {"ωB97M-V": 3.49, "PBE0-D3(BJ)": 3.4, "r²SCAN-D4": 3.3, "B2GP-PLYP-D3(BJ)": 3.49, "CCSD(T)": 3.49}, "agreement": "They agree on its sign, and span 0.19 eV (5% of ωB97M-V's).", "of_which_eV": {"zero-point": -0.21, "spin–orbit": 0.07}}, {"dissociative ionisation": "e⁻ + AuMe(CO) → Au(CO)⁺ + CH3 + 2 e⁻", "eV": {"ωB97M-V": 10.82, "PBE0-D3(BJ)": 11.03, "r²SCAN-D4": 11.2, "B2GP-PLYP-D3(BJ)": 11.06, "CCSD(T)": 11.02}, "agreement": "They agree on its sign, and span 0.38 eV (4% of ωB97M-V's).", "of_which_eV": {"zero-point": -0.17, "spin–orbit": 0.07}, "dissociation_energy_of_AuMe(CO)⁺_into_these_in_ωB97M-V_eV": 1.69}, {"dissociative ionisation": "e⁻ + AuMe(CO) → Au(CO) + CH3⁺ + 2 e⁻", "eV": {"ωB97M-V": 13.23, "PBE0-D3(BJ)": 13.39, "r²SCAN-D4": 13.46, "B2GP-PLYP-D3(BJ)": 13.26, "CCSD(T)": 13.29}, "agreement": "They agree on its sign, and span 0.23 eV (2% of ωB97M-V's).", "of_which_eV": {"zero-point": -0.17, "spin–orbit": 0.07}, "dissociation_energy_of_AuMe(CO)⁺_into_these_in_ωB97M-V_eV": 4.1}, {"dissociative attachment": "e⁻ + AuMe(CO) → Au(CO)⁻ + CH3", "eV": {"ωB97M-V": 1.96, "PBE0-D3(BJ)": 1.88, "r²SCAN-D4": 1.8, "B2GP-PLYP-D3(BJ)": 1.81, "CCSD(T)": 1.66}, "agreement": "They agree on its sign, and span 0.30 eV (15% of ωB97M-V's).", "of_which_eV": {"zero-point": -0.23, "spin–orbit": 0.11}, "dissociation_energy_of_AuMe(CO)⁻_into_these_in_ωB97M-V_eV": 2.09}, {"dissociative attachment": "e⁻ + AuMe(CO) → Au(CO) + CH3⁻", "eV": {"ωB97M-V": 3.44, "PBE0-D3(BJ)": 3.47, "r²SCAN-D4": 3.43, "B2GP-PLYP-D3(BJ)": 3.54, "CCSD(T)": 3.43}, "agreement": "They agree on its sign, and span 0.11 eV (3% of ωB97M-V's).", "of_which_eV": {"zero-point": -0.24, "spin–orbit": 0.07}, "dissociation_energy_of_AuMe(CO)⁻_into_these_in_ωB97M-V_eV": 3.57}, {"ion pair": "e⁻ + AuMe(CO) → Au(CO)⁺ + CH3⁻ + e⁻", "eV": {"ωB97M-V": 10.77, "PBE0-D3(BJ)": 11.1, "r²SCAN-D4": 11.33, "B2GP-PLYP-D3(BJ)": 11.1, "CCSD(T)": 10.97}, "agreement": "They agree on its sign, and span 0.56 eV (5% of ωB97M-V's).", "of_which_eV": {"zero-point": -0.2, "spin–orbit": 0.07}}]}, {"parts": [{"species": "AuMe", "name": "methylgold", "spins": {"AuMe": "singlet", "AuMe⁺": "doublet", "AuMe⁻": "doublet"}, "in_ωB97M-V_eV": {"adiabatic ionisation energy": 9.2, "adiabatic electron affinity": 0.57}}, {"species": "CO", "name": "carbon monoxide", "spins": {"CO": "singlet", "CO⁺": "doublet"}, "in_ωB97M-V_eV": {"adiabatic ionisation energy": 14.21}, "notes": ["No form of CO⁻ was found that holds its electron and lies less than 1 eV above CO, in ωB97X-D3(BJ) and without zero-point energy."]}], "thresholds": [{"bond dissociation energy at 0 K": "AuMe(CO) → AuMe + CO", "eV": {"ωB97M-V": 1.43, "PBE0-D3(BJ)": 1.58, "r²SCAN-D4": 1.69, "B2GP-PLYP-D3(BJ)": 1.49, "CCSD(T)": 1.36}, "agreement": "They agree on its sign, and span 0.33 eV (23% of ωB97M-V's).", "of_which_eV": {"zero-point": -0.07, "spin–orbit": 0.07}}, {"dissociative ionisation": "e⁻ + AuMe(CO) → AuMe⁺ + CO + 2 e⁻", "eV": {"ωB97M-V": 10.62, "PBE0-D3(BJ)": 10.91, "r²SCAN-D4": 11.16, "B2GP-PLYP-D3(BJ)": 10.96, "CCSD(T)": 10.84}, "agreement": "They agree on its sign, and span 0.54 eV (5% of ωB97M-V's).", "of_which_eV": {"zero-point": -0.1, "spin–orbit": 0.04}, "dissociation_energy_of_AuMe(CO)⁺_into_these_in_ωB97M-V_eV": 1.49}, {"dissociative ionisation": "e⁻ + AuMe(CO) → AuMe + CO⁺ + 2 e⁻", "eV": {"ωB97M-V": 15.64, "PBE0-D3(BJ)": 15.56, "r²SCAN-D4": 15.53, "B2GP-PLYP-D3(BJ)": 15.51, "CCSD(T)": 15.36}, "agreement": "They agree on its sign, and span 0.28 eV (2% of ωB97M-V's).", "of_which_eV": {"zero-point": -0.07, "spin–orbit": 0.07}, "dissociation_energy_of_AuMe(CO)⁺_into_these_in_ωB97M-V_eV": 6.51}, {"dissociative attachment": "e⁻ + AuMe(CO) → AuMe⁻ + CO", "eV": {"ωB97M-V": 0.86, "PBE0-D3(BJ)": 0.97, "r²SCAN-D4": 1.03, "B2GP-PLYP-D3(BJ)": 0.94, "CCSD(T)": 0.76}, "agreement": "They agree on its sign, and span 0.27 eV (31% of ωB97M-V's).", "of_which_eV": {"zero-point": -0.12, "spin–orbit": 0.06}, "dissociation_energy_of_AuMe(CO)⁻_into_these_in_ωB97M-V_eV": 0.98}, {"ion pair": "e⁻ + AuMe(CO) → AuMe⁻ + CO⁺ + e⁻", "eV": {"ωB97M-V": 15.07, "PBE0-D3(BJ)": 14.95, "r²SCAN-D4": 14.86, "B2GP-PLYP-D3(BJ)": 14.97, "CCSD(T)": 14.76}, "agreement": "They agree on its sign, and span 0.31 eV (2% of ωB97M-V's).", "of_which_eV": {"zero-point": -0.12, "spin–orbit": 0.06}}]}], "notes": ["In ωB97M-V the lowest dissociative ionisation here is e⁻ + AuMe(CO) → AuMe⁺ + CO + 2 e⁻, at 10.62 eV. It's the lowest in the other methods too.", "In ωB97M-V the lowest dissociative attachment here is e⁻ + AuMe(CO) → AuMe⁻ + CO, at 0.86 eV. It's the lowest in the other methods too."]}, "structures": [{"species": "AuMe(CO)", "spin": "singlet", "in_ωB97X-D3(BJ)": {"parts": [{"part": "Au", "count": 1, "Hirshfeld_charge_e": 0.21}, {"part": "Me", "count": 1, "distances_Å": {"Au–C": 2.05}, "Hirshfeld_charge_e": -0.26}, {"part": "CO", "count": 1, "distances_Å": {"Au–C": 1.959}, "Hirshfeld_charge_e": 0.04}], "angles_degrees": {"C–Au–C": [180]}, "zero_point_energy_eV": 1.19, "harmonic_wavenumbers_cm⁻¹": "89 94 386 403 404 578 754 754 1254 1466 1466 2239 3054 3129 3129", "atoms_Å": "Au 0.000 0.000 0.000; C -0.422 1.291 -1.535; H -1.472 1.596 -1.514; H -0.227 0.824 -2.505; H 0.192 2.194 -1.468; C 0.401 -1.233 1.469; O 0.632 -1.941 2.314"}}, {"species": "AuMe(CO)⁺", "spin": "doublet", "⟨S²⟩_in_ωB97M-V": 0.76, "starts_relaxed": {"by the learned potential": 22, "by DFT": 5}, "in_ωB97X-D3(BJ)": {"parts": [{"part": "Au", "count": 1, "Hirshfeld_charge_e": 0.56, "Hirshfeld_spin": 0.42}, {"part": "Me", "count": 1, "distances_Å": {"Au–C": 2.142}, "Hirshfeld_charge_e": 0.21, "Hirshfeld_spin": 0.56}, {"part": "CO", "count": 1, "distances_Å": {"Au–C": 2.041}, "Hirshfeld_charge_e": 0.23, "Hirshfeld_spin": 0.01}], "angles_degrees": {"C–Au–C": [180]}, "zero_point_energy_eV": 1.117, "harmonic_wavenumbers_cm⁻¹": "80 84 278 327 329 380 426 427 1075 1401 1401 2339 3055 3206 3206", "atoms_Å": "Au 0.000 0.000 0.000; C -0.476 1.299 -1.635; H -1.485 1.614 -1.367; H -0.391 0.614 -2.480; H 0.307 2.051 -1.541; C 0.454 -1.235 1.560; O 0.703 -1.908 2.413"}}, {"species": "AuMe(CO)⁻", "spin": "doublet", "⟨S²⟩_in_ωB97M-V": 0.75, "starts_relaxed": {"by the learned potential": 18, "by DFT": 5}, "in_ωB97X-D3(BJ)": {"parts": [{"part": "Au", "count": 1, "Hirshfeld_charge_e": -0.02, "Hirshfeld_spin": 0.17}, {"part": "Me", "count": 1, "distances_Å": {"Au–C": 2.095}, "Hirshfeld_charge_e": -0.43, "Hirshfeld_spin": 0.05}, {"part": "CO", "count": 1, "distances_Å": {"Au–C": 2.048}, "Hirshfeld_charge_e": -0.56, "Hirshfeld_spin": 0.78}], "angles_degrees": {"C–Au–C": [176]}, "zero_point_energy_eV": 1.109, "harmonic_wavenumbers_cm⁻¹": "56 100 126 271 393 514 675 700 1192 1466 1468 1819 2998 3057 3061", "atoms_Å": "Au 0.000 0.000 0.000; C -1.982 -0.371 0.567; H -2.095 -1.381 0.985; H -2.684 -0.287 -0.274; H -2.315 0.335 1.340; C 1.885 0.387 -0.701; O 3.014 0.433 -0.317"}}], "run_times": ["ωB97X-D3(BJ) relaxations of a neutral species, with its vibrations, and its single points in four functionals and with spin–orbit coupling, and its ions at that structure, its Hartree–Fock orbitals and its dipole in small fields, in PySCF, 5 runs (2 to 7 atoms): 21 to 750 s each on 4 vCPUs (AMD EPYC, Intel Xeon).", "CCSD(T) in a quadruple-zeta basis, in PySCF, 5 runs (7 atoms): 119 to 616 s each on 16 vCPUs (AMD EPYC).", "search over the ions' shapes, conformers and spins, with the learned potential OrbMol-v2, 4 runs (3 to 7 atoms): 14 to 27 s each on 4 vCPUs (AMD EPYC).", "ωB97X-D3(BJ) relaxations of a cation, with its vibrations, and its single points in four functionals and with spin–orbit coupling, in PySCF, 5 runs (2 to 7 atoms): 17 to 526 s each on 4 vCPUs (AMD EPYC, Intel Xeon).", "ωB97X-D3(BJ) relaxations of an anion, with its vibrations, and its single points in four functionals and with spin–orbit coupling, in PySCF, 4 runs (3 to 7 atoms): 29 to 674 s each on 4 vCPUs (AMD EPYC, Intel Xeon).", "search over shapes, conformers and spins, with the learned potential OrbMol-v2 (3 atoms): 11 s on 4 vCPUs (AMD EPYC).", "CCSD(T) in a quadruple-zeta basis, in PySCF, 9 runs (3 to 5 atoms): 65 to 429 s each on 8 vCPUs (AMD EPYC, Intel Xeon).", "CCSD(T) in a quadruple-zeta basis, in PySCF, 5 runs (2 to 4 atoms): 7 to 14 s each on 4 vCPUs (AMD EPYC).", "ωB97X-D3(BJ) relaxations of an anion, in PySCF (2 atoms): 14 s on 4 vCPUs (AMD EPYC)."]}